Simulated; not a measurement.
{"material": "amorphous SiO₂/largely crystalline HfO₂ with an oxide layer of 50% Nd and 50% P", "family": "dipole layers between amorphous silica and largely crystalline hafnia", "design": {"dopant": "Nd", "codopant": "P", "share": 50}, "added_cations_1e14_per_cm2": {"Nd": 3.63, "P": 3.63}, "method": "Learned potentials made this structure. NEP89 quenched the two films, and PET-MAD relaxed them, and then, with every mass set to 25 u, melted the middle of the stack at 5000 K, held it at 3200 K for 4.5 ps, cooled it to 1400 K in 9 ps and then to 100 K, and relaxed it. r²SCAN in our DFT code at 500 eV (PAW, Γ point, dipole correction) then relaxed it for up to 12 steps, towards 0.12 eV/Å. Atoms tagged 0 stayed where the potentials put them, and those tagged 2 moved as one body. The undoped stacks' and crystalline oxides' values were calculated beforehand in our DFT code, with the same PAW files. A threshold shift is the vacuum step of a blank, which is the same stack with a layer of HfO₂, less this stack's. The learned potential is poor for open 4f shells, so it melted La in place of Nd, and only the DFT relaxation tells the two apart. There Nd is trivalent, with its 4f electrons held in the core, so their levels are left out of the gap. In trials with P alone, no chain of bonds joined the silica to the hafnia in 3 of 16 cells. The shift of such a cell is that of two separate faces with the oxide between them, and not of a bonded gate stack.", "check_against_measurements": "This method missed its check: for six elements, differences between mean shifts were 0.32 V off, where 0.25 was allowed and predicting no change gives 0.44. That supports a large change's direction, and not its size. The other quantities are unchecked. No measured shift was compared for Nd. No measured shift was compared for P.", "limits": "There is no silicon channel, gate metal or fixed charge, and the layer was put at the interface by hand. The potentials have no explicit long-range electrostatics. PET-MAD's energies favour large dipoles more than r²SCAN's do, so it probably exaggerates differences between layers. The slab's free faces can set its gap. The melt's height is fixed by an assumed volume for each oxide, which the added thickness mostly repeats.", "note": "This is one small glass. Its step scatters from glass to glass by 0.6 to 1.2 V, depending on the layer, so only the mean of many is a prediction. A state's shares are as our DFT code divides it among the atoms, and another division would give other shares.", "caution": "Some of these results are doubtful; see the notes after them.", "zero_of_the_shifts": "The blank only adds HfO₂ to HfO₂, which should shift nothing, yet its vacuum step lies 0.26 ± 0.05 V from that of the stack with no layer, for an unknown cause. So the zero of these shifts is unsure by about that much, and those from the blank were mostly more negative than the measured ones.", "threshold_shift_of_all_cells_V": {"mean": -0.519, "standard_error": 0.081, "cells": 128, "mean_from_the_stack_with_no_layer": -0.254}, "r2SCAN": {"vacuum_step_hafnia_less_silica_eV": -1.172, "slab_gap_eV": 4.288, "highest_filled_state_shares": {"O": 0.95, "Si": 0.0, "Hf": 0.02, "P": 0.0, "Nd": 0.02}, "lowest_empty_state_shares": {"O": 0.39, "Si": 0.0, "Hf": 0.6, "P": 0.0, "Nd": 0.0}, "threshold_shift_V": -0.488, "largest_force_left_eV_per_angstrom": 0.042, "dopants": {"Nd": {"effective_coordination_number": 5.37, "oxygen_bond_angstrom": 2.366, "share_of_its_oxygens_on_Si": 0.26, "share_of_its_oxygens_on_Hf": 0.42}, "P": {"effective_coordination_number": 3.95, "oxygen_bond_angstrom": 1.538, "share_of_its_oxygens_on_Si": 0.12, "share_of_its_oxygens_on_Hf": 0.5}}, "Si_O_Si_bridges": 45, "oxygens_on_one_Si": 6, "O_O_bonds": 0}, "structure_from_the_learned_potentials": {"cell_angstrom": [10.5, 10.5, 30.0], "elements": "O O O O O O Si O O O O Si O Si O O O O O O Si Si O O O Si O O Si Si O O Si O O O Si Si O O O Si O Si O Si O O O O O Si Si Si O O Si Si O Si O Si O Si O O O Si O O O Si O Hf Hf O O Hf O Hf Hf O O Hf O O Hf O O O O O Hf Hf Hf O O O O O O Hf O Hf O O O Hf O Hf O Hf Hf Hf O O Hf O O O O O O Hf O O O O O O O O Hf O O O Hf Hf O O Hf Hf O O P O O Nd Nd P O O P O Nd O P O O O O O O Nd O O O O", "tags": "011100101001001010101011100101000010110010110100011001110010010011011101122211221122222221111111222122221222111221111121211112221121122121222111111111111111111111111111", "positions_angstrom": [[5.513, 0.102, 5.567], [9.748, 0.665, 9.919], [0.0, 6.403, 12.137], [6.242, 7.01, 10.277], [1.048, 9.253, 6.33], [4.401, 6.578, 8.455], [4.333, 3.262, 9.696], [0.268, 1.223, 5.526], [6.243, 0.882, 12.613], [9.171, 1.807, 7.512], [7.974, 6.078, 5.398], [7.067, 2.089, 13.374], [6.774, 4.021, 6.376], [9.333, 6.546, 8.139], [8.277, 10.151, 11.852], [2.059, 8.61, 8.644], [10.151, 8.765, 10.988], [5.366, 3.629, 8.457], [9.349, 6.615, 9.743], [2.837, 3.448, 9.017], [5.121, 7.685, 9.349], [8.251, 4.642, 6.176], [4.727, 4.212, 11.0], [8.137, 7.255, 12.038], [6.745, 3.532, 12.693], [6.03, 10.327, 8.581], [4.247, 4.987, 6.413], [6.409, 0.067, 10.116], [10.263, 1.562, 8.664], [2.546, 8.78, 10.168], [8.074, 7.434, 7.584], [4.642, 2.486, 6.158], [9.298, 1.867, 5.892], [9.106, 3.44, 5.454], [0.062, 0.51, 12.519], [2.879, 0.58, 6.066], [6.711, 10.166, 11.635], [1.55, 6.138, 11.686], [4.71, 0.629, 8.04], [7.489, 8.835, 5.471], [3.52, 6.098, 17.21], [4.408, 0.924, 6.45], [1.998, 7.549, 11.034], [2.948, 1.175, 11.3], [7.22, 0.104, 7.527], [5.307, 4.447, 12.514], [5.75, 8.758, 8.344], [9.016, 5.047, 7.565], [2.831, 7.26, 6.51], [1.845, 2.391, 11.204], [2.275, 10.304, 10.654], [1.318, 0.357, 6.446], [1.547, 7.996, 7.236], [1.549, 3.478, 10.02], [4.536, 4.119, 13.87], [1.419, 4.984, 10.539], [7.268, 7.373, 6.151], [4.265, 6.544, 6.833], [6.059, 8.785, 12.218], [5.257, 3.793, 6.845], [1.049, 0.831, 7.983], [6.547, 7.232, 11.844], [5.643, 7.14, 6.191], [7.098, 10.354, 5.915], [4.22, 1.776, 10.41], [4.146, 8.566, 10.272], [0.276, 7.023, 7.519], [9.757, 10.294, 11.267], [5.884, 6.002, 12.646], [0.214, 3.006, 9.248], [8.124, 0.929, 5.254], [9.522, 7.266, 11.212], [7.234, 2.08, 18.744], [0.402, 1.919, 24.316], [0.403, 7.174, 24.314], [5.655, 3.072, 24.737], [5.09, 0.596, 16.767], [5.76, 3.346, 19.348], [9.156, 8.323, 24.739], [9.153, 9.759, 23.21], [0.566, 0.873, 20.655], [9.161, 9.95, 21.025], [2.147, 8.321, 24.74], [7.402, 7.175, 24.319], [7.402, 0.669, 22.729], [3.902, 0.669, 22.727], [2.153, 4.508, 23.217], [5.653, 8.323, 24.746], [9.153, 5.881, 24.687], [5.606, 4.664, 21.037], [9.918, 1.639, 17.562], [8.276, 3.576, 16.64], [5.892, 8.742, 19.356], [9.101, 3.254, 18.449], [7.523, 0.922, 20.56], [0.159, 4.401, 18.928], [7.406, 3.396, 22.922], [3.902, 5.921, 22.732], [0.406, 5.912, 22.734], [7.45, 10.088, 19.014], [0.404, 3.386, 22.925], [3.902, 7.172, 24.318], [5.65, 0.631, 24.684], [2.151, 9.756, 23.209], [2.605, 0.714, 17.092], [0.402, 8.636, 22.916], [2.155, 5.879, 24.688], [5.654, 4.512, 23.213], [2.27, 6.696, 19.577], [3.772, 0.805, 20.665], [10.389, 7.198, 19.002], [5.652, 9.76, 23.215], [9.156, 4.51, 23.216], [7.297, 5.921, 20.611], [5.293, 7.074, 20.248], [9.123, 5.178, 21.104], [0.555, 10.461, 17.022], [5.668, 9.906, 21.034], [2.15, 3.068, 24.745], [5.692, 1.966, 20.812], [3.903, 3.394, 22.928], [2.106, 4.724, 21.179], [1.502, 8.711, 16.773], [3.721, 5.826, 20.6], [2.175, 1.961, 20.466], [9.151, 0.629, 24.683], [3.903, 8.643, 22.93], [0.402, 0.662, 22.731], [4.086, 10.028, 18.856], [9.29, 2.006, 20.338], [7.401, 5.922, 22.735], [0.962, 5.793, 16.124], [9.295, 8.895, 19.165], [9.153, 3.071, 24.742], [5.651, 5.881, 24.687], [7.709, 7.666, 19.746], [7.403, 1.925, 24.312], [1.533, 6.944, 17.523], [7.402, 8.643, 22.928], [2.151, 0.626, 24.681], [3.902, 1.921, 24.313], [0.478, 5.658, 20.356], [2.223, 10.029, 21.16], [2.987, 3.672, 16.741], [3.965, 0.685, 17.777], [0.554, 2.562, 13.93], [3.88, 4.447, 19.064], [6.758, 4.591, 15.417], [2.003, 4.394, 14.674], [10.158, 1.383, 13.774], [6.523, 1.993, 14.871], [8.699, 1.896, 13.396], [3.856, 4.636, 17.485], [10.099, 0.494, 15.016], [7.74, 0.758, 16.703], [4.222, 1.893, 18.705], [6.037, 8.212, 15.844], [2.425, 5.686, 12.906], [3.353, 0.832, 12.804], [7.408, 4.584, 19.154], [6.817, 9.465, 15.331], [6.741, 6.903, 15.513], [9.306, 9.442, 17.241], [4.628, 0.061, 14.465], [5.358, 4.258, 17.259], [4.644, 8.361, 15.216], [5.93, 8.309, 17.395], [0.492, 10.155, 19.057]]}, "structure_after_r2SCAN": {"cell_angstrom": [10.5, 10.5, 30.0], "elements": "O O O O O O Si O O O O Si O Si O O O O O O Si Si O O O Si O O Si Si O O Si O O O Si Si O O O Si O Si O Si O O O O O Si Si Si O O Si Si O Si O Si O Si O O O Si O O O Si O Hf Hf O O Hf O Hf Hf O O Hf O O Hf O O O O O Hf Hf Hf O O O O O O Hf O Hf O O O Hf O Hf O Hf Hf Hf O O Hf O O O O O O Hf O O O O O O O O Hf O O O Hf Hf O O Hf Hf O O P O O Nd Nd P O O P O Nd O P O O O O O O Nd O O O O", "tags": "011100101001001010101011100101000010110010110100011001110010010011011101122211221122222221111111222122221222111221111121211112221121122121222111111111111111111111111111", "positions_angstrom": [[5.513, 0.102, 5.567], [9.726, 0.669, 9.906], [-0.015, 6.407, 12.118], [6.23, 7.037, 10.284], [1.048, 9.253, 6.33], [4.401, 6.578, 8.455], [4.322, 3.29, 9.694], [0.268, 1.223, 5.526], [6.201, 0.97, 12.541], [9.171, 1.807, 7.512], [7.974, 6.078, 5.398], [7.006, 2.207, 13.283], [6.774, 4.021, 6.376], [9.333, 6.546, 8.139], [8.259, 10.201, 11.88], [2.059, 8.61, 8.644], [10.129, 8.801, 11.028], [5.366, 3.629, 8.457], [9.339, 6.655, 9.74], [2.837, 3.448, 9.017], [5.108, 7.696, 9.35], [8.251, 4.642, 6.176], [4.647, 4.296, 10.97], [8.11, 7.285, 12.032], [6.646, 3.651, 12.642], [6.03, 10.327, 8.581], [4.247, 4.987, 6.413], [6.424, 0.094, 10.1], [10.263, 1.562, 8.664], [2.538, 8.816, 10.164], [8.074, 7.434, 7.584], [4.642, 2.486, 6.158], [9.298, 1.867, 5.892], [9.106, 3.44, 5.454], [0.027, 0.621, 12.495], [2.879, 0.58, 6.066], [6.703, 10.22, 11.627], [1.532, 6.164, 11.629], [4.71, 0.629, 8.04], [7.489, 8.835, 5.471], [3.222, 6.248, 16.977], [4.408, 0.924, 6.45], [1.963, 7.599, 11.028], [2.921, 1.226, 11.283], [7.22, 0.104, 7.527], [5.196, 4.546, 12.486], [5.75, 8.758, 8.344], [9.016, 5.047, 7.565], [2.831, 7.26, 6.51], [1.819, 2.438, 11.175], [2.27, 10.348, 10.622], [1.318, 0.357, 6.446], [1.547, 7.996, 7.236], [1.532, 3.514, 9.987], [4.466, 4.206, 13.866], [1.385, 5.038, 10.454], [7.268, 7.373, 6.151], [4.265, 6.544, 6.833], [6.043, 8.849, 12.208], [5.257, 3.793, 6.845], [1.049, 0.831, 7.983], [6.516, 7.293, 11.85], [5.643, 7.14, 6.191], [7.098, 10.354, 5.915], [4.22, 1.815, 10.422], [4.135, 8.582, 10.27], [0.276, 7.023, 7.519], [9.733, 10.335, 11.278], [5.798, 6.091, 12.651], [0.204, 3.018, 9.218], [8.124, 0.929, 5.254], [9.503, 7.296, 11.218], [6.972, 2.271, 18.594], [0.117, 2.139, 24.154], [0.118, 7.394, 24.152], [5.37, 3.292, 24.576], [4.878, 0.815, 16.626], [5.493, 3.542, 19.19], [8.871, 8.544, 24.577], [8.868, 9.979, 23.048], [0.282, 1.081, 20.494], [8.88, 10.152, 20.871], [1.863, 8.542, 24.578], [7.117, 7.395, 24.157], [7.117, 0.89, 22.568], [3.617, 0.89, 22.566], [1.868, 4.728, 23.056], [5.368, 8.543, 24.585], [8.868, 6.101, 24.526], [5.32, 4.859, 20.874], [9.688, 1.821, 17.486], [8.041, 3.714, 16.503], [5.638, 8.928, 19.216], [8.84, 3.452, 18.301], [7.242, 1.118, 20.404], [-0.099, 4.613, 18.764], [7.121, 3.616, 22.761], [3.618, 6.141, 22.57], [0.121, 6.132, 22.573], [7.18, 10.283, 18.846], [0.119, 3.607, 22.763], [3.617, 7.392, 24.157], [5.365, 0.852, 24.522], [1.867, 9.977, 23.047], [2.379, 0.859, 16.929], [0.118, 8.856, 22.754], [1.87, 6.099, 24.527], [5.369, 4.732, 23.051], [2.012, 6.872, 19.374], [3.493, 1.001, 20.504], [10.118, 7.391, 18.843], [5.367, 9.98, 23.053], [8.871, 4.73, 23.054], [7.013, 6.117, 20.453], [5.026, 7.273, 20.116], [8.845, 5.375, 20.944], [0.326, 10.642, 16.905], [5.398, 10.113, 20.881], [1.866, 3.289, 24.584], [5.418, 2.174, 20.656], [3.618, 3.615, 22.766], [1.83, 4.946, 21.018], [1.207, 8.868, 16.63], [3.445, 6.029, 20.427], [1.896, 2.158, 20.3], [8.867, 0.849, 24.521], [3.619, 8.863, 22.768], [0.117, 0.883, 22.569], [3.853, 10.219, 18.692], [9.007, 2.208, 20.21], [7.117, 6.142, 22.573], [0.671, 5.948, 15.928], [9.031, 9.088, 19.014], [8.868, 3.291, 24.581], [5.366, 6.101, 24.525], [7.445, 7.867, 19.622], [7.118, 2.146, 24.15], [1.226, 7.094, 17.347], [7.117, 8.864, 22.766], [1.866, 0.847, 24.519], [3.617, 2.142, 24.152], [0.198, 5.862, 20.195], [1.955, 10.23, 20.994], [2.736, 3.806, 16.608], [3.734, 0.875, 17.617], [0.459, 2.72, 13.857], [3.63, 4.658, 18.882], [6.511, 4.75, 15.291], [1.785, 4.534, 14.607], [10.053, 1.547, 13.684], [6.463, 2.068, 14.772], [8.635, 2.068, 13.207], [3.599, 4.812, 17.306], [9.896, 0.702, 14.942], [7.541, 0.948, 16.639], [3.947, 2.089, 18.543], [5.865, 8.346, 15.744], [2.43, 5.686, 12.819], [3.281, 0.91, 12.792], [7.134, 4.779, 19.001], [6.685, 9.599, 15.31], [6.554, 7.032, 15.417], [9.055, 9.652, 17.107], [4.652, 0.212, 14.373], [5.1, 4.453, 17.073], [4.511, 8.533, 15.045], [5.662, 8.41, 17.284], [0.238, 10.322, 18.93]]}, "notes_on_the_results": {"known_limit": "Where our DFT code holds a lanthanide's 4f shell in the core, it uses pslibrary's PAW files with an added f projector. That projector was set by agreement with VASP, so a repeat in VASP isn't wholly independent. "}, "run_times": ["melt and quench of 2 cells with the learned potential PET-MAD, 64 runs (168 atoms): 2,090 to 5,038 s each on 4 vCPUs (AMD EPYC, Intel Xeon).", "r²SCAN relaxation in our DFT code, 128 runs (168 atoms): 156 to 801 s each on 16 vCPUs (AMD EPYC, Intel Xeon).", "HSE06 single point in our DFT code, 4 runs (168 atoms): 459 to 855 s each on 16 vCPUs (AMD EPYC, Intel Xeon)."]}